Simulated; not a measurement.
{"formula": "Ba4MnGa2S6F4", "space_group": "Cmce", "property": "magnetic ordering temperature, exchange couplings and magnons", "method": {"name": "r²SCAN fit to collinear orders' energies, with a classical Monte Carlo", "program": "The DFT code and UppASD 6.0.2", "known_error": "On insulators in our tests, it came within a quarter of the measured ordering temperature for 8 of 17, and was mostly too high."}, "notes": ["These values belong to the calculated collinear order, which may well not be the real one, and another order would have others.", "The couplings are from the energies of collinear orders, with the relaxed crystal held. 10 runs were made, in cells of up to 68 atoms. The k-meshes have 6 to 16 points.", "The Curie–Weiss temperature is much rougher than an ordering temperature, and can have the wrong sign where couplings compete.", "A coupling's neighbours are the number of such pairs that an atom of its first site has, on average.", "With the same couplings, quantum spins S would have mean-field and Curie–Weiss temperatures (S + 1)/S times as large as these classical ones.", "For Cr, Mn, Fe and Ni, r²SCAN's couplings are about 1.2 to 2.2 times too strong (judging by Alaei et al., arXiv:2504.15764). Classical spins order too low, which partly hides that in the temperature.", "The remaining notes are on the crystal's structure and ground state.", "r²SCAN can choose the wrong magnetic order, or give one to a crystal that really has none."], "caution": "Some of these results are doubtful; see the notes after them.", "values": {"neel_temperature_K": null, "mean_field_temperature_K": null, "curie_weiss_temperature_K": -12, "model_keeps_the_order": null, "magnon_bandwidth_meV": null, "mean_spins_with_what_they_induce_μB": {"Mn": 5.0}, "chief_couplings": [{"pair": "Mn–Mn", "distance_Å": 6.16, "neighbours": 2, "spins": "opposed", "J_meV": -0.86}, {"pair": "Mn–Mn", "distance_Å": 7.11, "neighbours": 4, "spins": "half opposed", "J_meV": -0.32}]}, "structure": {"cell": {"a": 18.794, "b": 6.157, "c": 12.826}, "sites": [["Ba", "16g", 0.1724, 0.2341, 0.3744], ["Mn", "4a", 0, 0, 0], ["Ga", "8f", 0, 0.1438, 0.6737], ["S", "8f", 0, 0.2305, 0.3431], ["S", "16g", 0.1, 0.2235, 0.1029], ["F", "8d", 0.2475, 0, 0], ["F", "8e", 0.25, 0.4827, 0.25]], "relaxed_in": "r²SCAN", "starting_structure": "a measured one from the Crystallography Open Database"}, "ground_state": {"method": "r²SCAN", "program": "dft", "energy_above_hull_meV_per_atom": 0, "magnetic_order": "antiferromagnetic"}, "notes_on_the_results": {"notes": ["They are fitted to E = −Σ J e·e over pairs of unit vectors, so a positive J favours parallel spins. There are 3 couplings, out to 9.9 Å, which take in those of longer bonds. Of the couplings, 1 is too small to tell from none, and taken as none. The fit misses the energies by 0.04 meV per spin, where those energies span 2.4 meV per spin. So large a misfit could hide weak couplings that matter, so the results are rough.", "All of one atom's couplings add up to: Mn +1.71 meV. In such a sum each counts as positive where it favours this order. In the model, parallel spins lie 2.3 meV per spin above this order, with the structure held.", "Cooled in UppASD, the model ends in a spiral or canted state, 0.06 meV per spin below this order. That gain is 6.3% of the cooled state's energy. In that state the Mn–Mn pairs at 7.11 Å that are parallel in this order have a mean cosine of −0.17, and the Mn–Mn pairs at 7.11 Å that are opposed in this order have a mean cosine of −0.17. The gain is under twice what the fit misses its own energies by, so it doesn't show which state is really lower.", "In a classical Monte Carlo (UppASD) the cooled state orders at 1.3 K, against 7.0 K in mean field. Since that state isn't the collinear order that was calculated, neither of its temperatures is given as a value. In one direction its order has next to no stiffness, since its layers or chains are hardly coupled or since couplings cancel, and a lone layer or chain of such spins never quite orders. So the Monte Carlo's figure is only an estimate: the temperature at which the order spreads across the finite sample that was simulated, or across one of its layers. Whether and where the real crystal orders would depend on its anisotropy and on quantum fluctuations, which are left out.", "The remaining notes are on the crystal's structure and ground state.", "Without a U, the gap in r²SCAN of a compound with moments on an open d shell can be several times too narrow."]}, "run_times": {"this_property": ["r²SCAN single point, 9 runs (spin-polarised): from 14 s (34 atoms, 12 k-points) to 43 s (68 atoms, 16 k-points) on 16 vCPUs (AMD EPYC), summing to 4.1 min.", "r²SCAN single point (34 atoms, 12 k-points, spin-polarised): 44 s on 4 vCPUs (AMD EPYC).", "UppASD, classical Heisenberg Monte Carlo temperature scan with the model's ground state (4 spins and 12 couplings per cell, supercells of some thousands of spins): 66 s on 16 vCPUs (AMD EPYC).", "Together these used 86 vCPU-minutes."]}}